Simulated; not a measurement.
{"formula": "MnPd6Cu5", "space_group": "Cmmm", "property": "plasma frequency and Fermi velocity", "method": {"name": "r²SCAN", "program": "The DFT code and BoltzTraP2 26.3.1", "known_error": "In our tests on 28 metals, its plasma frequencies missed the measured ones by 13% in the median and were mostly too high, most of all in the magnets Fe and FeSn, at 1.7 and 2.6 times the measured."}, "notes": ["BoltzTraP2 interpolated the bands from 2106 irreducible k-points. The sums over the Fermi surface are at 300 K, without spin–orbit coupling. The plasma frequency is Drude's, unscreened. All electrons are taken to have one mean free path λ, which isn't calculated. Correlations that make electrons heavier are left out.", "These are the figures of the magnetic order that is given, and can change much with that order.", "The remaining notes are on the crystal's structure and ground state.", "r²SCAN can give a metal moments that are too large, or that the real one lacks, and can choose the wrong order."], "values": {"plasma_frequency_eV": 5.03, "rms_fermi_velocity_1e5_m_per_s": 7.31, "resistivity_times_mean_free_path_1e-16_ohm_m2": 14.6, "lowest_plasma_frequency_eV": 4.93, "highest_plasma_frequency_eV": 5.13, "resistivity_times_mean_free_path_along_best_axis_1e-16_ohm_m2": 13.9, "resistivity_times_mean_free_path_along_worst_axis_1e-16_ohm_m2": 15.0}, "structure": {"cell": {"a": 4.237, "b": 12.702, "c": 6.01}, "sites": [["Mn", "2a", 0, 0, 0], ["Pd", "4l", 0, 0.5, 0.2538], ["Pd", "8n", 0, 0.1685, 0.2524], ["Cu", "2d", 0, 0, 0.5], ["Cu", "4i", 0, 0.3334, 0], ["Cu", "4j", 0, 0.3347, 0.5]], "relaxed_in": "r²SCAN", "starting_structure": "a calculated one from the Open Quantum Materials Database"}, "ground_state": {"method": "r²SCAN", "program": "dft", "energy_above_hull_meV_per_atom": 0, "magnetic_order": "antiferromagnetic"}, "notes_on_the_results": {"notes": ["The plasma frequency is 5.13 eV along c, 5.03 along b and 4.93 along a, with a root mean square of 5.03. On their own k-mesh, these sums have 0.24 states per eV and atom at the Fermi level.", "The resistivity times λ is 13.9 × 10⁻¹⁶ Ω m² along c, 14.9 along b and 15.0 along a, with a harmonic mean of 14.6."]}, "run_times": {"this_property": ["r²SCAN single point with band energies, 28 runs (24 atoms, 288 k-points, spin-polarised): from 68 s (bands at 44 k-points) to 2.5 min (bands at 160 k-points) on 16 vCPUs, summing to 59 min.", "BoltzTraP2, band interpolation and Boltzmann transport, 5 runs (24 atoms): from 10 s (18 bands, 44 irreducible k-points) to 40 s (22 bands, 2,106 irreducible k-points) on 4 vCPUs (AMD EPYC), summing to 94 s.", "Together these used 16 vCPU-hours."]}}